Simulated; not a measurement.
{"formula": "Sr2GeSe4", "space_group": "Ama2", "property": "point defect", "of": {"defect": "Ge vacancy"}, "method": {"name": "r²SCAN+rVV10 supercell at one k-point, searched from several starting structures in PBEsol, corrected for its size, and set against HSE06's band edges", "program": "VASP 6.6.1, with our DFT code for the band edges and the permittivity, and pydefect 0.10.1 for the correction", "known_error": "This sort of defect wasn't checked systematically, but donors' levels deeper than 0.1 eV were 0.4 eV from measured ones on average, and anion vacancies' 0.6 eV, and localised holes were up to 0.8 eV too deep; formation energies were 0.5 eV off for Schottky and Frenkel pairs, nearly all in halides, and a like calculation of neutral oxygen vacancies was 0.8 eV off."}, "notes": ["Charges from +4 to −4 were calculated, in a supercell of 56 atoms whose images lie 12.7 Å apart. There, at one mean-value k-point, away from Γ, VASP relaxed 63 defect structures with PBEsol, and then, with r²SCAN+rVV10, the best at each charge that the defect held. A relaxation stops, often at its first step in the second functional, once it is predicted to gain under 4 meV more in the first or 8 meV in the second, and that gain is counted. One that runs out of steps may have up to 50 meV left. The size correction (after Kumagai and Oba) uses a static permittivity of 10.8 to 11.2 by axis.", "The remaining notes are on the crystal's structure and ground state.", "The gap in r²SCAN+rVV10 is typically 20 to 30% too narrow, by our tests."], "caution": "Some of these results are doubtful; see the notes after them.", "structure": {"cell": {"a": 10.277, "b": 10.537, "c": 7.426}, "sites": [["Sr", "4a", 0, 0, 0], ["Sr", "4b", 0.25, 0.1921, 0.4456], ["Ge", "4b", 0.25, 0.2749, 0.9635], ["Se", "4b", 0.25, 0.0763, 0.8119], ["Se", "4b", 0.25, 0.4312, 0.7342], ["Se", "8c", 0.0605, 0.2828, 0.1435]], "relaxed_in": "r²SCAN+rVV10", "starting_structure": "a measured one from the Crystallography Open Database"}, "values": {"host_band_gap_eV": 2.7, "stable_charges": [2, 1, 0, -3, -4], "transition_levels": [{"charges": "+2/+1", "above_valence_band_eV": 1.02, "below_conduction_band_eV": 1.68}, {"charges": "+1/0", "above_valence_band_eV": 1.23, "below_conduction_band_eV": 1.47}, {"charges": "0/-3", "above_valence_band_eV": null, "below_conduction_band_eV": null}, {"charges": "-3/-4", "above_valence_band_eV": 2.41, "below_conduction_band_eV": 0.29, "kind": "hole localised at the defect"}], "formation_energy_with_fermi_level_at_valence_band_top_eV": {"+2": 0.14, "+1": 1.16, "0": 2.39, "-1": 4.5, "-2": 6.35, "-3": 8.08, "-4": 10.49}, "formation_energy_with_fermi_level_in_mid_gap_eV": 2.39, "growth_for_these_energies": {"favours_the_defect": "most", "chemical_potentials_from_elements_at_0_K_eV": {"Ge": -0.81}, "in_equilibrium_with": ["solid SrSe from the Materials Project", "solid Sr₂GeSe₅ (structure by analogy)"]}, "opposite_growth": {"chemical_potentials_from_elements_at_0_K_eV": {"Ge": -0.31}, "in_equilibrium_with": ["solid SrSe from the Materials Project", "solid Sr₂Ge₂Se₅ from the Materials Project"], "adds_to_formation_energy_eV": 0.5}, "unpaired_electrons": {"+2": 0, "+1": 1, "0": 0, "-3": 1, "-4": 0}, "capture_of_a_carrier": {"charge_before": 1, "captures": "electron", "zero_phonon_line_eV": 1.47, "relaxation_energy_eV": 0.55, "mean_phonon_energy_meV": 14, "huang_rhys_factor": 39.9, "classical_barrier_to_nonradiative_capture_eV": 0.39, "emission_peak_if_radiative_eV": 0.92, "emission_width_at_300_K_eV": 0.4}}, "ground_state": {"method": "r²SCAN+rVV10", "program": "our DFT code", "energy_above_hull_meV_per_atom": 0, "magnetic_order": "none"}, "notes_on_the_results": {"notes": ["Aligned by the mean electrostatic potential, HSE06's valence-band top lies 0.32 eV below r²SCAN+rVV10's, and its conduction-band bottom 0.25 eV above r²SCAN+rVV10's, whose gap is 2.12 eV with the supercell's settings. Unless it is said below, a deep level stays put while those edges move, so its depth changes by that edge's shift.", "The level (0/−3) isn't settled, since if the localised hole comes out too deep, it comes out too near the valence band. The crossing (0/−4) doesn't depend on that, and lies 2.03 eV above the valence-band top. At the level (−3/−4) the hole is localised on a single Se (one with 4 Sr neighbours). Its energy is taken from the orbital that it empties, in the distorted cell with that orbital filled, since r²SCAN would spread it out, and moves with the valence-band top from r²SCAN to HSE06.", "At a charge of −4, its 4 nearest Se (at first 2.37 Å away) move by up to 0.7 Å outwards and 0.1 Å inwards. At a charge of 0, one Se atom nearby moves 2.7 Å, into the empty site, and then has 3 Se at 2.56 to 2.60 Å. At a charge of +1, with one unpaired electron and 81% of the atoms' spin on four Se, one Se atom nearby moves 2.4 Å, into the empty site, and then has 3 Se at 2.48 to 2.54 Å. At a charge of +2, one Se atom nearby moves 2.4 Å, into the empty site, and then has 3 Se at 2.38 to 2.56 Å. At a charge of −3 the defect has the localised hole. 63% of its orbital is on one Se, with 17% on another Se nearby. The first Se's 4 bonds to Sr, of 2.97 to 3.10 Å, lengthen by 0.15 Å.", "At a charge of −2 it or the atoms near it can rearrange, but the best such structure that was found misses being stable by 0.17 eV where it comes nearest: its 4 nearest Se (at first 2.37 Å away) move by up to 0.3 Å outwards and 0.7 Å inwards, and two Se have formed a bond of 2.41 Å.", "At a charge of +1 the defect can capture an electron from the conduction-band bottom, which frees 1.47 eV. The atoms then move, by 6.4 amu^½ Å in mass-weighted distance, and give 0.55 eV to phonons, so the emission peaks at 0.92 eV. Of that relaxation, 0.15 eV is the correction for the cell's size, mostly for the ions' polarisation beyond it. The motion and its forces are only those within the cell. By the forces that set off that motion, the phonons' mean energy is 14 meV, and so the Huang–Rhys factor is 40. That makes the band 0.21 eV wide at half its height in the cold, and 0.40 eV at 300 K. The two states' parabolas cross 0.39 eV up, which is the classical barrier to capture without light. Any error in HSE06's gap passes into these energies. Stiff modes rule the phonons' mean energy, so the Huang–Rhys factor is a lower bound. In our tests in GaN, this method's emission peaks were 0.15 to 0.9 eV too low.", "At a charge of +4 at least one starting structure didn't settle, or rearranged the whole cell, and is left out. At a charge of −2 or above, the vacancy's holes can bond the anions around it in many ways. So further starting structures brought those anions together, or moved one towards the empty site. The most promising new structures, if any, were also relaxed in r²SCAN+rVV10, and count where it finds them clearly lower. A still lower one isn't ruled out.", "These numbers aren't settled, and are only for information. Counted from the valence-band top, the runs put the level (0/−3) at 1.90 eV.", "With the Fermi level at the valence-band top, the formation energy is 1.20 eV at a charge of +4. By these runs that charge is never stable, and in a larger cell the defect may not keep it.", "With the Fermi level less than 0.08 eV below the conduction-band bottom its energy is below zero, so it would form until it had pushed the Fermi level back.", "The size correction reaches 2.8 eV, so the energy at a charge of −4 is less sure. The charge +1 is stable by only 0.10 eV, which is within this method's error, so it may not be stable at all. At a charge of 0, +1 and +2 it has in effect become Se on Ge's site beside a vacancy of Se. No barrier to that change was calculated, so a plain vacancy may persist, with other levels. Only the nearest neighbours are listed, so longer bonds may be left out. HSE06 often makes so wide a gap too narrow, by a few tenths of an eV or, in the widest, by over 2 eV, so levels may lie further from one edge or both than is given, and one just inside the true gap may be missed. The edges' error also passes into the formation energies of charged states, and of those with a shallow or localised carrier."]}, "run_times": {"this_property": ["Our DFT code, r²SCAN single point, 2 runs (14 atoms): 21 s (32 k-points) and 46 s (96 k-points) on 4 vCPUs (Intel Xeon Platinum 8488C).", "Our DFT code, r²SCAN single point with band energies (14 atoms, 32 k-points, bands at 54 k-points): 19 s on 16 vCPUs (AMD EPYC).", "Our DFT code, r²SCAN single point with band energies, 2 runs (14 atoms): 19 s (32 k-points, bands at 8 k-points) and 31 s (63 k-points, bands at 4 k-points) on 4 vCPUs (AMD EPYC).", "Our DFT code, HSE06 single point with band energies (14 atoms, 32 k-points, bands at 1 k-point): 2.8 min on 16 vCPUs (AMD EPYC).", "Our DFT code, r²SCAN DFPT Γ-point phonons, permittivity and Born charges with their ground state (14 atoms, 48 k-points, further k-points of its own for the field's response): 1.7 min on 16 vCPUs (AMD EPYC).", "pydefect, finite-size charge corrections, 74 runs: 2 to 4 s each on 4 vCPUs, summing to 2.9 min.", "Its runs, timed or not, include those on the perfect crystal, and any on an element, but not those behind its hull of competing phases."]}}